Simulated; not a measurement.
{"formula": "LaY3Sc4O12", "space_group": "Pm", "property": "effective masses", "method": {"name": "r²SCAN without spin–orbit coupling or phonons, as the bare bands' conductivity masses, averaged over each edge's carriers at 300 K", "program": "The DFT code and BoltzTraP2 26.3.1", "known_error": "In our tests against HSE06 with spin–orbit coupling, r²SCAN's mean masses were 8% off for the electrons of 12 semiconductors and 13% off for the holes of nine, which were mostly too light."}, "notes": ["A carrier's mass is the harmonic mean over directions.", "The distance to the next band is the least at one k-point, among the states within 0.1 eV of the edge.", "The remaining notes are on the crystal's structure and ground state.", "The gap in r²SCAN is typically 20 to 30% too narrow, by our tests."], "structure": {"cell": {"a": 5.485, "b": 7.959, "c": 5.741, "beta": 90.03}, "sites": [["La", "1a", -0.0026, 0, -0.0031], ["Y", "1a", 0.4645, 0, 0.5071], ["Y", "1b", 0.5029, 0.5, 0.3874], ["Y", "1b", 0.9655, 0.5, 0.8802], ["Sc", "2c", 0.4833, 0.255, 0.9462], ["Sc", "2c", 0.9872, 0.2538, 0.4437], ["O", "1a", 0.5825, 0, 0.8931], ["O", "1a", 0.8588, 0, 0.4116], ["O", "1b", 0.115, 0.5, 0.5], ["O", "1b", 0.3539, 0.5, 0.0059], ["O", "2c", 0.1847, 0.1944, 0.7431], ["O", "2c", 0.3008, 0.1888, 0.2579], ["O", "2c", 0.6844, 0.3206, 0.645], ["O", "2c", 0.7941, 0.3178, 0.139]], "relaxed_in": "r²SCAN", "starting_structure": "a calculated one from the Materials Project"}, "values": {"electron_mass_mₑ": 2.4, "electron_masses_by_direction_mₑ": {"at 9° from [101]": 1.6, "along b": 1.8, "at 12° from [10−1]": 12}, "electron_density_of_states_mass_mₑ": 3.2, "effective_density_of_conduction_states_at_300_K_per_cm3": 1.5e+20, "conduction_bottom_at": "Γ", "distance_to_the_next_conduction_band_eV": 0.16, "hole_mass_mₑ": 2.1, "hole_masses_by_direction_mₑ": {"along b": 1.0, "at 15° from c": 4.0, "at 15° from the normal to the bc plane": 4.6}, "hole_density_of_states_mass_mₑ": 2.4, "effective_density_of_valence_states_at_300_K_per_cm3": 9.5e+19, "valence_top_at": "Γ", "distance_to_the_next_valence_band_eV": 0.0}, "ground_state": {"method": "r²SCAN", "program": "dft", "energy_above_hull_meV_per_atom": 20, "magnetic_order": "none"}, "run_times": {"this_property": ["r²SCAN single point with band energies, 5 runs (20 atoms, 36 k-points): from 18 s (bands at 73 k-points) to 57 s (bands at 285 k-points) on 16 vCPUs (AMD EPYC), summing to 3.0 min.", "BoltzTraP2, band interpolation and Boltzmann transport (20 atoms, 10 bands, 586 irreducible k-points): 9 s on 4 vCPUs (AMD EPYC).", "Together these used 48 vCPU-minutes."]}}